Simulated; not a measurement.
{"formula": "Fe5Al3", "space_group": "Im-3m", "property": "relaxed structure and formation energy", "method": {"name": "r²SCAN", "program": "dft", "known_error": "On magnetic metals in our tests, it missed measured formation enthalpies by 0.08 eV per atom and volumes by 2% on average. Its competing phases and elements may have used one too. Put on one zero, their energies agreed within 0.13 meV per atom in nine of ten, but about one magnetic run in fifty ended in another state."}, "notes": ["A learned potential took the relaxation's first steps, and DFT finished it. No distortion of lower symmetry was looked for, except any that an order of spins or orbitals brings, so the crystal may be unstable against one.", "The hull is built from a list of measured and predicted phases of these elements, in the same method. Most of those were relaxed by a learned potential and then loosely by DFT, which in a few left the potential's cell as it was.", "In our tests the cohesive energies of 22 transition metals missed by 0.4 eV per atom on average, and a compound carries its elements' errors in proportion.", "The states at the Fermi level are averaged over about 0.1 eV.", "A label such as Fe1 counts that element's sites, in the structure's order.", "The formation energy is relative to ferromagnetic bcc Fe and fcc Al.", "r²SCAN puts the magnetic metals Cr, Fe and Co too low in energy beside many of their compounds, so one that has been made can seem unstable, most of all where that element is among its competing phases. In our tests, the formation energies of CoSb, Co₂P, Zr₂Co, HfCo₂, FeGe, FeSi and Cr₃Si lay about 0.1 to 0.2 eV per atom above measured ones, but those of Pt's alloys with Cr or Fe (CrPt₃, FePt, FePt₃ and Fe₃Pt) lay about as far below.", "r²SCAN can give a metal moments that are too large, or that the real one lacks, and can choose the wrong order."], "caution": "Some of these results are doubtful; see the notes after them.", "structure": {"cell": {"a": 5.845}, "sites": [["Fe", "2a", 0, 0, 0], ["Fe", "8c", 0.25, 0.25, 0.25], ["Al", "6b", 0, 0.5, 0.5]], "relaxed_in": "r²SCAN", "before_relaxation": {"source": "a calculated one from the Alexandria database", "space_group": "Im-3m", "cell": {"a": 5.695}, "sites": [["Fe", "2a", 0, 0, 0], ["Fe", "8c", 0.25, 0.25, 0.25], ["Al", "6b", 0, 0.5, 0.5]]}}, "values": {"formation_energy_eV_per_atom": -0.13, "energy_above_hull_meV_per_atom": 101, "cohesive_energy_eV_per_atom": 4.39, "band_gap_eV": 0.0, "states_at_fermi_level_per_eV_per_atom": 0.78, "unenhanced_sommerfeld_coefficient_mJ_per_K2_per_mol_of_atoms": 1.85, "density_g_per_cm3": 5.99, "volume_Å3_per_atom": 12.48, "magnetic_order": "ferromagnetic", "kind_of_order_is_decided_in_this_method": true, "net_moment_μB_per_formula_unit": 12.04, "dimensions_of_bonding": 3, "is_polar": false, "nearest_neighbours_Å": {"Fe–Al": 2.53, "Fe–Fe": 2.53}, "neighbours": {"Fe1": "8 Fe at 2.53 Å and 6 Al at 2.92 Å", "Fe2": "8 Fe (2 at 2.53 and 6 at 2.92 Å) and 6 Al at 2.53 Å", "Al": "10 Fe (8 at 2.53 and 2 at 2.92 Å) and 4 Al at 2.92 Å"}, "lowest_mixture_of_other_formulas": [{"formula": "Fe2Al", "space_group": "P-3m1", "share_of_atoms": 0.825, "formation_energy_eV_per_atom": -0.227, "structure_is_from": "Alexandria"}, {"formula": "Fe3Al4", "space_group": "C2/m", "share_of_atoms": 0.175, "formation_energy_eV_per_atom": -0.251, "structure_is_by_analogy": true}], "energy_above_that_mixture_meV_per_atom": 101}, "notes_on_the_results": {"notes": ["In a separate calculation of its elastic constants at 0 K, a strain lowered the structure's energy, so it came out mechanically unstable. These values are for it undistorted.", "Another structure of this formula, one built by analogy with a form of Ni₅Al₃, in space group Cmmm, lies 52 meV per atom below the crystal. That structure has a formation energy of −0.182 eV per atom and 12.6 Å³ per atom, and is listed with 8 atoms in its primitive cell. On its own mesh of k-points, that structure's gap is zero in r²SCAN.", "The relaxed crystal is itself among the listed phases, one from Alexandria."]}, "run_times": {"relaxation_and_ground_state": ["The learned potential PET-OMat, first guess at the structure, which DFT may not use (8 atoms): 8 s on 4 vCPUs (AMD EPYC).", "r²SCAN single point, 8 runs: from 3 s (8 atoms, 8×8×8 k-mesh, light settings) to 14 s (16 atoms, 256 k-points, spin-polarised, light settings) on 4 vCPUs, summing to 66 s.", "r²SCAN single point, 4 runs (spin-polarised): from 8 s to 15 s (both of those: 16 atoms, 256 k-points, light settings) on 16 vCPUs (AMD EPYC), summing to 47 s.", "r²SCAN relaxation (8 atoms, 8×8×8 k-mesh, spin-polarised, 7 steps): 11 s on 4 vCPUs (AMD EPYC).", "r²SCAN relaxation, 2 runs (8 atoms, 8×8×8 k-mesh, spin-polarised, 7 steps): 10 to 11 s each on 16 vCPUs (AMD EPYC).", "r²SCAN single point with band energies (8 atoms, 10×10×10 k-mesh, bands at 96 k-points, spin-polarised): 8 s on 16 vCPUs (AMD EPYC).", "Together these used 26 vCPU-minutes."]}}